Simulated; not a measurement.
{"formula": "CsBiGeO4", "space_group": "P2_1/m", "property": "relaxed structure and formation energy", "method": {"name": "r²SCAN", "program": "dft", "known_error": "On oxides and halides in our tests, it missed measured formation enthalpies by 0.07 eV per atom and volumes by 1% on average. Its competing phases and elements may have used any of our builds. Put on one zero, their energies agreed within 0.13 meV per atom in nine of ten, but about one magnetic run in fifty ended in another state."}, "notes": ["A learned potential took the relaxation's first steps, and DFT finished it. No distortion of lower symmetry was looked for, except any that an order of spins or orbitals brings, so the crystal may be unstable against one.", "The values with spin–orbit coupling rest on a further run, with no atom moved. All the others leave it out. In our tests on four compounds of Pb, formation energies lay 0.12 eV per atom below measured enthalpies on average without the coupling, and 0.03 below with it.", "The hull is built from a list of measured and predicted phases of these elements, in the same method. Most of those were relaxed by a learned potential and then loosely by DFT, which in a few left the potential's cell as it was.", "Without spin–orbit coupling, which lowers free atoms of Tl, Pb, Bi and Po, the cohesive energy is too high.", "A label such as O1 counts that element's sites, in the structure's order.", "Our list of phases has no other structure of this formula, so none was compared.", "With spin–orbit coupling a gap in r²SCAN is usually too narrow, so it needn't be nearer the real one than the gap without."], "structure": {"cell": {"a": 6.384, "b": 5.88, "c": 7.933, "beta": 108.67}, "sites": [["Cs", "2e", 0.2112, 0.25, 0.4586], ["Bi", "2e", 0.2704, 0.25, 0.9737], ["Ge", "2e", 0.7661, 0.25, 0.8402], ["O", "2e", 0.9071, 0.25, 0.6877], ["O", "2e", 0.9754, 0.25, 0.0529], ["O", "4f", 0.4085, 0.5118, 0.1698]], "relaxed_in": "r²SCAN", "before_relaxation": {"source": "a calculated one from the Alexandria database", "space_group": "P2_1/m", "cell": {"a": 6.308, "b": 6.055, "c": 8.069, "beta": 109.18}, "sites": [["Cs", "2e", 0.2004, 0.25, 0.4506], ["Bi", "2e", 0.2765, 0.25, 0.9786], ["Ge", "2e", 0.7651, 0.25, 0.8429], ["O", "2e", 0.9297, 0.25, 0.7043], ["O", "2e", 0.9734, 0.25, 0.0585], ["O", "4f", 0.4175, 0.517, 0.1764]]}}, "values": {"formation_energy_eV_per_atom": -1.677, "energy_above_hull_meV_per_atom": 24, "cohesive_energy_eV_per_atom": 4.28, "band_gap_eV": 3.92, "gap_is_direct": false, "least_direct_gap_eV": 3.96, "density_g_per_cm3": 5.63, "volume_Å3_per_atom": 20.15, "magnetic_order": "none", "formation_energy_with_spin_orbit_eV_per_atom": -1.616, "band_gap_with_spin_orbit_eV": 3.51, "least_direct_gap_with_spin_orbit_eV": 3.55, "dimensions_of_bonding": 3, "is_polar": false, "nearest_neighbours_Å": {"Ge–O": 1.72, "Bi–O": 2.17, "Cs–O": 3.05}, "neighbours": {"Cs": "8 O at 3.05 to 3.46 Å", "Bi": "6 O (3 at 2.17, 1 at 2.68 and 2 at 2.99 Å) [BiO₃ trigonal pyramid; 2 more O at 3.31 Å]", "Ge": "4 O (1 at 1.72, 2 at 1.78 and 1 at 1.79 Å) [GeO₄ tetrahedron, angles 104 to 115°]", "O1": "1 Ge at 1.72 Å, 1 Bi at 2.68 Å (Ge–O–Bi 85°) and 3 Cs (1 at 3.05 and 2 at 3.16 Å)", "O2": "1 Ge at 1.79 Å, 1 Bi at 2.17 Å (Ge–O–Bi 101°) and 1 Cs at 3.09 Å", "O3": "1 Ge at 1.78 Å, 2 Bi at 2.17 and 2.99 Å and 2 Cs at 3.32 and 3.46 Å"}, "shortest_distances_of_other_pairs_Å": {"Bi–Ge": 3.05, "Cs–Ge": 3.81, "Cs–Bi": 3.98}, "lowest_mixture_of_other_formulas": [{"formula": "Cs4Ge3O8", "space_group": "P-1", "share_of_atoms": 0.536, "formation_energy_eV_per_atom": -1.919, "structure_is_by_analogy": true}, {"formula": "Bi12GeO20", "space_group": "I23", "share_of_atoms": 0.295, "formation_energy_eV_per_atom": -1.363, "structure_is_from": "the Materials Project"}, {"formula": "Bi4Ge3O12", "space_group": "I-43d", "share_of_atoms": 0.17, "formation_energy_eV_per_atom": -1.602, "structure_is_from": "the Materials Project"}], "energy_above_that_mixture_meV_per_atom": 24}, "notes_on_the_results": {"notes": ["Through its 6 O, Bi shares edges with 2 Bi and 2 Ge, and corners with 2 Ge. Through its 4 O, Ge shares edges with 2 Bi, and corners with 2 Bi. That count leaves out Cs.", "The formation energy is relative to bcc Cs, rhombohedral Bi, diamond Ge and O₂ molecules.", "No moments survive from a start with parallel spins.", "The band gap is indirect, from a point near k = (0.5, 0.3, 0) to a point near k = (0.5, 0.37, −0.5). The least direct gap lies at a point near k = (0.5, 0.33, −0.5). Here k is in the reciprocal axes of the conventional cell.", "Without spin–orbit coupling, a wide gap in r²SCAN of an oxide of Bi is typically within about 10% of the measured edge of absorption."]}, "run_times": {"relaxation_and_ground_state": ["The learned potential PET-MAD, first guess at the structure, which DFT may not use (14 atoms): 17 s on 4 vCPUs (AMD EPYC).", "r²SCAN single point, 2 runs (14 atoms): 12 s (24 k-points) and 24 s (36 k-points, spin-polarised) on 4 vCPUs (Intel Xeon).", "r²SCAN single point (14 atoms, 150 k-points): 11 s on 16 vCPUs (Intel Xeon).", "r²SCAN relaxation (14 atoms, 36 k-points, 6 steps): 12 s on 16 vCPUs (Intel Xeon).", "r²SCAN single point with band energies (14 atoms, 36 k-points, bands at 100 k-points): 16 s on 16 vCPUs (Intel Xeon).", "r²SCAN single point with band energies (14 atoms, 36 k-points, bands at 33 k-points): 26 s on 4 vCPUs (Intel Xeon).", "r²SCAN+SOC single point with band energies, 2 runs (14 atoms, 24 k-points): 14 s (bands at 16 k-points) and 20 s (with a search for the band edges over many further k-points) on 16 vCPUs (Intel Xeon).", "Together these used 25 vCPU-minutes."]}}